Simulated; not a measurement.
{"formula": "SrNiCuSi", "space_group": "P-3m1", "property": "electric field gradients and quadrupole couplings", "method": {"name": "r²SCAN", "program": "our DFT code", "known_error": "In our tests on 74 crystals, 83 quadrupole couplings of various elements lay typically 10% from the measured ones, and within 25% four times in five, though small ones can be far off."}, "notes": ["The gradients are for atoms at rest. Vzz is the tensor's principal value of largest size. A coupling is the size of eQVzz/h, for the isotope's tabulated quadrupole moment Q (Stone, IAEA, INDC(NDS)-0833, 2021). A site's number counts its element's sites in the structure's order.", "The gradient at Ni is less sure than the known error says. In our repeats of gradients over 0.3 × 10²¹ V/m² that passed our other checks, our DFT code's and VASP's sizes differed by over a quarter at 17 of 48 sites of Ni and 12 of 44 of Ir, against 4% of all others."], "caution": "Some of these results are doubtful; see the notes after them.", "values": {"sites": {"Sr": {"Vzz_1e21_V_per_m2": -8.29, "asymmetry": 0.0, "isotope": "87Sr", "quadrupole_coupling_size_MHz": 61.2, "highest_NQR_line_MHz": 10.2}, "Ni": {"Vzz_1e21_V_per_m2": 4.36, "asymmetry": 0.0, "isotope": "61Ni", "quadrupole_coupling_size_MHz": 17.1, "highest_NQR_line_MHz": 8.54}, "Cu": {"Vzz_1e21_V_per_m2": 6.82, "asymmetry": 0.0, "Vzz_axis": "along c", "isotope": "63Cu", "quadrupole_coupling_size_MHz": 36.3, "highest_NQR_line_MHz": 18.1}, "Si1": {"Vzz_1e21_V_per_m2": 5.13, "asymmetry": 0.0}, "Si2": {"Vzz_1e21_V_per_m2": 2.37, "asymmetry": 0.0}}}, "structure": {"cell": {"a": 4.062, "c": 10.561}, "sites": [["Sr", "2d", "1/3", "2/3", 0.2439], ["Ni", "2d", "1/3", "2/3", 0.9656], ["Cu", "2d", "1/3", "2/3", 0.5342], ["Si", "1a", 0, 0, 0], ["Si", "1b", 0, 0, 0.5]], "relaxed_in": "r²SCAN", "starting_structure": "a calculated one from the Open Quantum Materials Database"}, "ground_state": {"method": "r²SCAN", "program": "our DFT code", "energy_above_hull_meV_per_atom": 10, "magnetic_order": "none"}, "notes_on_the_results": {"notes": ["By Löwdin's projections, Cu's d orbitals hold 9.73 electrons, and dxy + dx²−y² − (dxz + dyz)/2 − dz² is −0.07, with z along the axis of Vzz. These counts move charge from anions to cations, so they compare only between sites with like neighbours, and to about 0.03 electron. A positive imbalance makes Vzz more positive, but uneven p orbitals, which aren't counted, often outweigh it.", "At Sr, Ni, Si1 and Si2, a coarser mesh of k-points may change the gradient by up to a quarter, or by 0.04 × 10²¹ V/m² where it is small."]}, "run_times": {"this_property": ["Our DFT code, r²SCAN single point with electric field gradients, 2 runs (8 atoms): 8 s (1,458 k-points) and 23 s (3,087 k-points) on 16 vCPUs.", "Our DFT code, r²SCAN single point (8 atoms, 576 k-points): 37 s on 4 vCPUs (Intel Xeon).", "Together these used 11 vCPU-minutes."]}}